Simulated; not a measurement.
{"fragment": "RhO(CH2CHCH2)", "formula": "RhC3H5O", "face": "Rh(100)", "about": "Part of a network of reactions for the thermal atomic layer deposition of Rh on itself. The slab was cut from the crystal at rev-vdW-DF2's lattice (a = 3.811 Å), and is 7.6 Å thick, with its lowest 60% of atoms held. In rev-vdW-DF2 its surface energy is 14% above that of the lowest face that was tried, (111). In rev-vdW-DF2's tests of this slab with Cl, CO and an adatom, a finer k-mesh than the energies' moved an energy of adsorption by up to 0.01 eV (0.6%), a wider cell (where the site was the same) by 0.007 eV (0.4%), and more held layers by 0.02 eV (1.1%), where the percentages are of those energies' mean size.", "method": "Plane-wave PAW DFT. rev-vdW-DF2 made the structures and vibrations, from starts that learned potentials proposed, and r²SCAN+rVV10, optB88-vdW and RPBE are single points on those structures. optB88-vdW is close kin to rev-vdW-DF2, so their agreement shows little, and RPBE has no dispersion, so it binds large fragments too weakly. A star marks what is adsorbed. Each fragment is alone in its cell on a clean face, where a film that grows is crowded and rough. Energies are electronic, with no zero-point energy unless they say so. The slab is Rh80, with its lowest 48 atoms held, in a cell of 1.16 nm² by 25 Å, with a dipole correction. Its k-mesh is 2×2 shifted for structures and 3×3 for energies, which are extrapolated from a Gaussian smearing of 0.2 eV. Each energy had a search for lower electronic states. rev-vdW-DF2's also tested for a magnet, and the other methods have spin only where it found one. Free molecules and solids were relaxed in rev-vdW-DF2 too, in cells and meshes of their own, and each method has one cutoff for them and the slab. Atoms count as bonded within 1.22 times the sum of their covalent radii plus 0.1 Å, and hollows of different stacking aren't told apart. Wavenumbers are with the slab held still, so by the reduced mass the stretch of a bond to one of its atoms is too low, by up to about half where that atom is much the lighter.", "search": "The learned potential PET-MAD relaxed 112 starts, which were made by docking it at random sites. It then tried 96 changes to the lowest. Another learned potential relaxed 144 more starts. DFT relaxed 5 of the proposed structures.", "known_errors": ["Against 9 binding energies of H, O and small molecules on Ru, Rh and Ir, derived from measurements, the mean absolute error was 0.33 eV (29% of the mean size) in rev-vdW-DF2, 0.49 (43%) in r²SCAN+rVV10, 0.33 (29%) in optB88-vdW and 0.29 (25%) in RPBE. In rev-vdW-DF2, all of them were too strong. RPBE's error is mostly that of NH₃ and two alkanes, which it binds too weakly or not at all. In rev-vdW-DF2, 7 differences between them of over 0.2 eV (0.61 on average) were 25% off, and 100% had the right sign. So rev-vdW-DF2 missed our pass mark (0.2 eV and 25%, with differences under 50% off and 85% right in sign). Trends between faces are barely tested. No measured case had a halogen, a precursor or a large ligand, or was on Mo or a compound.", "In all 26 whole reactions that were checked against tabulated enthalpies (of metal halides, carbonyls and RuO₄), all four methods put the way from the gaseous precursor to the film too far uphill, by a mean 1.6 to 1.9 eV a molecule (47% to 57% of the mean size). Their spread doesn't show this error, and how it's shared among the steps is unknown.", "A random 75 early fragments were searched again, about three times as hard and from another seed. In rev-vdW-DF2 that found a state over 0.1 eV lower (3% of a mean formation energy) in 6 of them, by at most 0.8 eV. The larger ones among them had had about 50 to 65 starts on PET-MAD, where later ones have 112."], "first_starts_that_became_something_else_on_PET-MAD": {"RhO(CH2CHCH)* + H*": 6, "RhO* + CH2CHCH2*": 3, "RhO* + CH2CHCH* + H*": 2, "RhHO(CH2CHCH)*": 2, "others": 2}, "formation_energy_eV": {"reaction": "Rh(solid) + 3 CH4(g) + H2O(g) → RhO(CH2CHCH2)* + 4.5 H2(g)", "rev-vdW-DF2": 2.69, "r²SCAN+rVV10": 2.69, "optB88-vdW": 2.65, "RPBE": 4.35, "range": "1.70 eV, 55% of their mean size (0.04 eV without RPBE)", "signs": "agree"}, "in_rev-vdW-DF2": {"bonded": "Rh to 4 Rh; C to 1 Rh (×3); O to 2 Rh", "bonds_to_the_slab_Å": {"Rh1–Rh(s)": [2.56, 2.62, 2.67, 2.7], "C2–Rh(s)": [2.13], "C5–Rh(s)": [2.16], "C7–Rh(s)": [2.13], "O10–Rh(s)": [1.98, 2.03]}, "own_bonds_Å": {"C2–C5": 1.46, "Rh1–C7": 2.32, "C5–C7": 1.48, "Rh1–H9": 1.8, "C7–H9": 1.18, "Rh1–O10": 1.93}, "bader_charge_e": -0.71, "bader_charges_e": {"Rh1": 0.31, "C2": -0.12, "C5": -0.08, "C7": -0.18, "O10": -0.79}, "work_function_eV": {"clean": 5.37, "with_it": 4.78}, "d_band_centre_of_the_bonded_atoms_when_clean_eV": -1.7, "largest_move_of_a_slab_atom_Å": 0.16, "wavenumbers_cm-1": "104 109 119 145 156 220 344 357 413 420 430 495 514 614 675 769 901 933 983 1079 1127 1249 1294 1390 1449 2118 2931 2948 2991 3023", "poses_and_their_eV_above_it_on_the_structures_mesh": [["Rh to 4 Rh; C to 1 Rh (×3); O to 2 Rh", 0.0], ["Rh to 4 Rh; C to 2 Rh; H to 1 Rh; O to 2 Rh", 0.01], ["Rh to 4 Rh; C to 2 Rh; C to 1 Rh (×2); O to 2 Rh", 0.06], ["Rh to 4 Rh; C to 1 Rh (×3); O to 1 Rh", 0.21]], "structure_Å": "Rh1 0.00 0.00 1.82; C2 0.73 -3.86 2.06; H3 0.93 -4.86 2.46; H4 1.43 -3.11 2.46; C5 -0.67 -3.47 2.04; H6 -1.39 -4.17 2.51; C7 -1.06 -2.04 2.10; H8 -2.02 -1.87 2.61; H9 -0.22 -1.53 2.75; O10 0.08 1.89 1.47; Rh(s) -1.38 1.51 0.12; Rh(s) -1.36 -1.34 0.11; Rh(s) 1.47 1.50 0.12; Rh(s) 1.42 -1.27 0.02; Rh(s) 1.38 -3.94 0.04; Rh(s) -1.29 -3.95 0.03"}, "run_times": ["a search for a fragment's poses with the learned potential PET-MAD (90 atoms): 1,268 s on 16 vCPUs (Intel Xeon).", "relaxations with a learned potential, and not DFT (90 atoms): 13 s on one shared H100.", "rev-vdW-DF2 relaxation of a slab, 6 runs (80 to 90 atoms): 67 to 666 s each on 16 vCPUs (AMD EPYC, Intel Xeon).", "rev-vdW-DF2 single point on a slab, with a search for lower electronic states, 4 runs (80 to 90 atoms): 36 to 681 s each on 16 vCPUs (AMD EPYC, Intel Xeon).", "r²SCAN+rVV10 single point on a slab, with a search for lower electronic states, 2 runs (80 to 90 atoms): 157 to 184 s each on 16 vCPUs (AMD EPYC).", "optB88-vdW single point on a slab, with a search for lower electronic states, 2 runs (80 to 90 atoms): 84 to 129 s each on 16 vCPUs (Intel Xeon).", "RPBE single point on a slab, with a search for lower electronic states, 2 runs (80 to 90 atoms): 60 to 153 s each on 16 vCPUs (AMD EPYC, Intel Xeon).", "rev-vdW-DF2 force constants of an adsorbate by finite differences in the DFT code, 2 runs (90 atoms): 678 to 693 s each on 16 vCPUs (AMD EPYC)."]}